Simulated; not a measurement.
{"formula": "CuAlTe2", "space_group": "I-42d", "property": "vacancy", "of": {"defect": "Cu vacancy", "charge": 0}, "method": {"name": "r²SCAN+rVV10 supercell, relaxed in a fixed cell", "program": "dft", "known_error": "In 25 pure metals the vacancy's energy was 0.3 eV from the measured one on average and up to 1.1 eV off, and five vacancies other than O's in compounds with a gap were 0.2 to 1.1 eV too low; no alloy or metallic compound was checked, and of magnetic compounds only two oxides, whose O vacancies were 0.3 and 0.9 eV too high."}, "notes": ["It is in a supercell of 64 atoms that repeats every 12.0 Å.", "In the compound the chemical potential of Cu is at most its element's, and wherever it is lower, the vacancy costs less by as much.", "This functional tends to spread holes that may really be localised, with a distortion and a deep level, and no starting structure was made to localise one.", "Only the neutral defect was calculated, though in a crystal with a gap a charged one may cost less.", "The values leave out spin–orbit coupling.", "The remaining notes are on the crystal's structure and ground state.", "r²SCAN+rVV10 puts Cu's and Ag's filled d levels too high, so such a compound's gap is typically 0.6 to 1.1 eV too narrow, and can close.", "With spin–orbit coupling a gap in r²SCAN+rVV10 is usually too narrow, so it needn't be nearer the real one than the gap without."], "caution": "Some of these results are doubtful; see the notes after them.", "structure": {"cell": {"a": 6.014, "c": 11.955}, "sites": [["Cu", "4a", 0, 0, 0], ["Al", "4b", 0, 0, 0.5], ["Te", "8d", 0.2408, 0.25, 0.125]], "relaxed_in": "r²SCAN+rVV10", "starting_structure": "a calculated one from the Materials Project"}, "values": {"formation_energy_with_its_atom_put_in_its_element_eV": 0.18, "the_same_with_no_atom_moved_eV": 0.34, "element_as": "fcc Cu (space group Fm-3m)", "change_of_net_moment_muB": null}, "ground_state": {"method": "r²SCAN+rVV10", "program": "dft", "energy_above_hull_meV_per_atom": 0, "magnetic_order": "none"}, "notes_on_the_results": {"notes": ["Relaxing moves the nearest atoms: 4 Te by 0.11 Å inwards on average.", "It has no moment in this cell, where both spins share an odd number of electrons equally, though a lone vacancy would have at least one unpaired. The crystal's gap in r²SCAN+rVV10 is 1.70 eV, and the vacancy leaves 1.0 holes in the valence band or near it. Electrons or holes crowd the band of so small a cell, and an estimate of that, 0.14 eV, has been taken off the energy. Even so, the vacancy's energy can lie 0.5 eV from a lone one's.", "A learned potential (PET-OMat) gave DFT its first guess, and found no other low minimum by pushing the atoms around this vacancy."]}, "run_times": {"this_property": ["The learned potential PET-OMat, relaxations of a supercell with a vacancy (63 atoms, 1 defect position): 35 s on 16 vCPUs (AMD EPYC).", "r²SCAN+rVV10 relaxation in a fixed cell, 2 runs (9 k-points, 4 steps): 40 s (64 atoms) and 41 s (63 atoms) on 16 vCPUs (AMD EPYC).", "r²SCAN+rVV10 single point, 4 runs (63 atoms): from 33 s (9 k-points) to 61 s (9 k-points, spin-polarised) on 16 vCPUs (AMD EPYC), summing to 2.9 min.", "r²SCAN+rVV10 single point, 2 runs (8 atoms): 14 s (128 k-points) and 14 s (72 k-points) on 4 vCPUs (AMD EPYC).", "Together these used 79 vCPU-minutes.", "Its runs, timed or not, include those on the perfect crystal, but not any shared ones behind its element's energy."]}}